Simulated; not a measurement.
{"formula": "Y2NiGe3", "space_group": "P6/mmm", "property": "relaxed structure and formation energy", "method": {"name": "r²SCAN", "program": "dft", "known_error": "On alloys and other crystals with few anions or none in our tests, it missed measured formation enthalpies by 0.05 eV per atom and volumes by 1.5% on average. Its competing phases and elements may have used any of our builds. Put on one zero, their energies agreed within 0.13 meV per atom in nine of ten, but about one magnetic run in fifty ended in another state."}, "notes": ["A learned potential took the relaxation's first steps, and DFT finished it. No distortion of lower symmetry was looked for, except any that an order of spins or orbitals brings, so the crystal may be unstable against one.", "The hull is built from a list of measured and predicted phases of these elements, in the same method. Most of those were relaxed by a learned potential and then loosely by DFT, which in a few left the potential's cell as it was.", "In our tests the cohesive energies of 22 transition metals missed by 0.4 eV per atom on average, and a compound carries its elements' errors in proportion.", "The states at the Fermi level are averaged over about 0.1 eV.", "A label such as Y1 counts that element's sites, in the structure's order.", "The formation energy is relative to hcp Y (ferromagnetic in r²SCAN, unlike the real metal; the moments lower that metal by about 40 meV per Y atom), ferromagnetic fcc Ni and diamond Ge."], "structure": {"cell": {"a": 8.155, "c": 4.083}, "sites": [["Y", "1a", 0, 0, 0], ["Y", "3f", 0.5, 0, 0], ["Ni", "2d", "1/3", "2/3", 0.5], ["Ge", "6m", 0.1734, 0.3468, 0.5]], "relaxed_in": "r²SCAN", "before_relaxation": {"source": "a guess, made by putting other elements into another crystal's structure, and relaxing or resizing it with learned potentials", "space_group": "P6/mmm", "cell": {"a": 8.15, "c": 4.064}, "sites": [["Y", "1a", 0, 0, 0], ["Y", "3f", 0.5, 0, 0], ["Ni", "2d", "1/3", "2/3", 0.5], ["Ge", "6m", 0.1729, 0.3458, 0.5]]}}, "values": {"formation_energy_eV_per_atom": -0.819, "energy_above_hull_meV_per_atom": 3, "cohesive_energy_eV_per_atom": 4.91, "band_gap_eV": 0.0, "states_at_fermi_level_per_eV_per_atom": 0.33, "unenhanced_sommerfeld_coefficient_mJ_per_K2_per_mol_of_atoms": 0.79, "density_g_per_cm3": 6.42, "volume_Å3_per_atom": 19.6, "magnetic_order": "none", "dimensions_of_bonding": 3, "is_polar": false, "nearest_neighbours_Å": {"Ni–Ge": 2.26, "Y–Ge": 3.08}, "neighbours": {"Y1": "12 Ge at 3.19 Å", "Y2": "8 Ge at 3.08 Å and 4 Ni at 3.12 Å", "Ni": "3 Ge at 2.26 Å and 6 Y at 3.12 Å", "Ge": "1 Ni at 2.26 Å, 2 Ge at 2.45 Å and 6 Y (4 at 3.08 and 2 at 3.19 Å)"}, "lowest_mixture_of_other_formulas": [{"formula": "YNiGe2", "space_group": "Cmcm", "share_of_atoms": 0.667, "formation_energy_eV_per_atom": -0.745, "structure_is_from": "the Materials Project"}, {"formula": "YGe", "space_group": "Cmcm", "share_of_atoms": 0.333, "formation_energy_eV_per_atom": -0.977, "structure_is_from": "the Materials Project"}], "energy_above_that_mixture_meV_per_atom": 3}, "notes_on_the_results": {"notes": ["Learned potentials relaxed some other structures of this formula and put them higher, and DFT didn't calculate them, so one may still be lower. The nearest is in space group Pmm2, and is estimated to lie about 40 meV per atom higher.", "The relaxed crystal is itself among the listed phases, one built by analogy with a form of Ce₂NiGe₃.", "No lower state came from starting with parallel or opposed spins."]}, "run_times": {"relaxation_and_ground_state": ["The learned potential PET-OMat, first guess at the structure, which DFT may not use (12 atoms): 11 s on 4 vCPUs (AMD EPYC).", "r²SCAN single point, 9 runs (12 atoms): from 7 s (225 k-points, light settings) to 22 s (432 k-points) on 4 vCPUs, summing to 2.0 min.", "r²SCAN single point, 3 runs (24 atoms, spin-polarised, light settings): from 16 s (5×5×5 k-mesh) to 45 s (162 k-points) on 16 vCPUs (Intel Xeon), summing to 81 s.", "r²SCAN relaxation (12 atoms, 225 k-points, 4 steps): 12 s on 16 vCPUs (Intel Xeon).", "r²SCAN single point with band energies (12 atoms, 250 k-points, bands at 98 k-points): 9 s on 16 vCPUs (Intel Xeon).", "Together these used 36 vCPU-minutes."]}}